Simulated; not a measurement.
{"formula": "In3ThCl7", "space_group": "Cm", "property": "spin–orbit splittings at the band edges", "method": {"name": "r²SCAN with spin–orbit coupling", "program": "dft", "known_error": "In our tests on 11 semiconductors with no atom heavier than tellurium, r²SCAN's split-off energies were typically 5% under the measured ones (in Carrier and Wei, arXiv:cond-mat/0403409), while its gaps are usually too narrow, and its spin splittings have had only one test against measurement (Sakano et al., arXiv:1205.3005)."}, "notes": ["The bands, and so the gap, were made self-consistent with spin–orbit coupling, with no atom moved.", "Coordinates of k are in the reciprocal axes of the conventional cell.", "The remaining notes are on the crystal's structure and ground state.", "The gap of a halide in r²SCAN+rVV10 is typically 25 to 35% too narrow, by our tests."], "caution": "The crystal's structure or ground state is in some doubt; see the notes after the results.", "values": {"r²SCAN_gap_without_the_coupling_eV": 2.93, "r²SCAN_gap_with_the_coupling_eV": 2.91, "valence_top_at": "Γ", "conduction_bottom_at": "near k = (0.33, 0, −0.67)", "valence_spin_splitting_meV": 0, "valence_spin_splitting_coefficient_α_eV_Å": 0.07, "conduction_spin_splitting_meV": 12}, "structure": {"cell": {"a": 10.801, "b": 9.206, "c": 8.877, "beta": 129.11}, "sites": [["In", "2a", 0, 0, 0], ["In", "4b", 0.0067, 0.3031, 0.3899], ["Th", "2a", 0.4217, 0, 0.8337], ["Cl", "2a", 0.1017, 0, 0.4734], ["Cl", "2a", 0.2532, 0, -0.0395], ["Cl", "2a", 0.64, 0, 0.7791], ["Cl", "4b", 0.1196, 0.3185, 0.1489], ["Cl", "4b", 0.3626, 0.2751, 0.67]], "relaxed_in": "r²SCAN+rVV10", "starting_structure": "a calculated one from the Alexandria database"}, "ground_state": {"method": "r²SCAN+rVV10", "program": "dft", "energy_above_hull_meV_per_atom": 50, "magnetic_order": "none"}, "notes_on_the_results": {"notes": ["Without the coupling, neither edge is a threefold level that lies clear of the other bands, so no split-off energy is given.", "Spins at the valence edge: the band's two branches lie within 1 meV of each other. Near Γ they part by 2αk, with a linear coefficient α of 0.07 eV Å along [0 1 0] and next to nothing across it. The spins keep mostly to one axis, roughly along [1 0 3]. Their component along it makes up 94% of their squared length, with each direction of k weighted by its splitting squared. Rashba's pattern makes up 70% of the spins' squared length, with the same weights.", "Spins at the conduction edge: the band's two branches lie 12 meV apart. The edge lies 0.194 Å⁻¹ from the zone-boundary point k = (0, 0, 0.5), where time reversal makes them meet, and 31 meV lower than the band there. That is more than the splitting, so the edge has been moved by something else, and no linear coefficient describes it. Close to that point the band's branches part by 2αk, with α of 0.08 eV Å across [1 0 3] and next to nothing along it, which doesn't count as the edge's.", "The remaining notes are on the crystal's structure and ground state.", "The crystal's relaxation moved far from the starting structure."]}, "run_times": {"this_property": ["r²SCAN single point, 2 runs (11 atoms): 17 s (32 k-points) and 37 s (120 k-points) on 4 vCPUs (Intel Xeon).", "r²SCAN single point with band energies (11 atoms, 32 k-points, bands at 77 k-points): 19 s on 16 vCPUs (Intel Xeon).", "r²SCAN single point with band energies (11 atoms, 32 k-points, bands at 26 k-points): 26 s on 4 vCPUs (Intel Xeon).", "r²SCAN+SOC single point with band energies (11 atoms, 32 k-points, with a search for the band edges over many further k-points): 62 s on 16 vCPUs (Intel Xeon).", "Together these used 27 vCPU-minutes."]}}